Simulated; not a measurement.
{"formula": "RhPd2Pt8", "space_group": "C2/m", "property": "orbital make-up of the electronic states", "method": {"name": "r²SCAN, with Löwdin's projections of the states", "program": "our DFT code", "known_error": "In our tests on 61 crystals, our DFT code and VASP agreed within 0.05 eV on a centre and 1 point on a share nine times in ten, but another choice of orbitals often changes a share by 10 to 60% of itself, and typically moves a centre by 0.1 eV, or by 0.3 for an early metal's d and 0.7 for a metal's p."}, "notes": ["Our DFT code projects the states on free atoms' orbitals, made orthogonal by Löwdin's method, and our own script averages over energy, so counts and shares are approximate.", "A shell's centre is the mean energy of the middle 80% of its filled states, over all its element's atoms, and its marks are the means around their 10% and 90% points. Its count includes its share of the bonds, so a formally empty shell has one too.", "Energies are from the Fermi level, and states are counted down to −12 eV. A shell may have gaps between its marks, so its centre is a mean and needn't be a level. Weight in a distant band can pull a mark far out, and the centre too.", "Densities of states are of both spins, and are converged to about 5%, except beside narrow peaks and in dips. Those at the Fermi level are averaged over about 0.1 eV, so beside a steep edge they take in its tail.", "The rest of the states lies in shells that aren't named, such as most elements' outer s, or in no orbital, as between the atoms. Most metals' empty p shells aren't projected on, so their neighbours' counts and shares take in part of that weight.", "These states are calculated without spin–orbit coupling, which would split Pt 5d.", "The remaining notes are on the crystal's structure and ground state.", "The magnetic orders were compared without spin–orbit coupling, which is strong on Rh, and can change which is lowest.", "r²SCAN can give a metal moments that are too large, or that the real one lacks, and can choose the wrong order."], "values": {"filled_shells": {"Rh 4d": {"electrons_per_atom": 8.1, "centre_eV": -2.8, "lower_mark_eV": -5.8, "upper_mark_eV": -0.4}, "Pd 4d": {"electrons_per_atom": 9.2, "centre_eV": -2.85, "lower_mark_eV": -5.4, "upper_mark_eV": -0.6}, "Pt 5d": {"electrons_per_atom": 8.9, "centre_eV": -3.4, "lower_mark_eV": -6.0, "upper_mark_eV": -0.7}}, "states_at_the_fermi_level_per_eV_per_atom": 1.38, "mean_states_per_eV_per_atom_in_ranges_from_the_fermi_level": {"−1.5 to 0 eV": 1.35, "−0.3 to 0 eV": 1.55, "0 to 0.3 eV": 1.22, "0 to 1.5 eV": 0.6}, "shares_at_the_fermi_level_percent": {"Pt 5d": 68, "Pd 4d": 16, "Rh 4d": 12, "the rest": 5}, "states_at_the_fermi_level_per_eV_per_atom_of_its_element": {"Rh 4d": 1.77, "Pd 4d": 1.19, "Pt 5d": 1.29}}, "structure": {"cell": {"a": 14.179, "b": 3.914, "c": 6.209, "beta": 105.14}, "sites": [["Rh", "2a", 0, 0, 0], ["Pd", "4i", 0.2738, 0, 0.3657], ["Pt", "4i", 0.0901, 0, 0.448], ["Pt", "4i", 0.1812, 0, 0.9101], ["Pt", "4i", 0.365, 0, 0.8218], ["Pt", "4i", 0.4544, 0, 0.2723]], "relaxed_in": "r²SCAN", "starting_structure": "a calculated one from the Alexandria database"}, "ground_state": {"method": "r²SCAN", "program": "our DFT code", "energy_above_hull_meV_per_atom": 7, "magnetic_order": "ferromagnetic"}, "notes_on_the_results": {"notes": ["Within 1.5 eV of the Fermi level the density of states, per eV and atom and averaged over about 0.1 eV, is highest (1.61) at −0.25 eV. Within 1.5 eV of the Fermi level it is lowest (0.24) at +1.40 eV."]}, "run_times": {"this_property": ["Our DFT code, r²SCAN single point with density of states (11 atoms, 600 k-points, 3,564-point k-mesh for the density of states, spin-polarised): 4.1 min on 16 vCPUs (AMD EPYC)."]}}